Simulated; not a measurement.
{"material": "amorphous Si₆₂B₁₇Y₁₁Al₁₀ oxynitride with 20% N", "nominal_atomic_percent": {"Al": 3.78, "B": 6.43, "N": 12.44, "O": 49.76, "Si": 23.44, "Y": 4.16}, "how_its_cells_were_made": "The learned potential PET-MAD-S 1.6 cooled 6 melts of about 100 atoms (starting temperature 4000 to 4300 K) at 110 to 120 K/ps, with its pressure corrected to DFT's, to 45% of their starting temperature, and then to 300 K in a few ps. VASP, in r²SCAN+rVV10 without spin, then relaxed each glass's atoms and volume at 0 K. Springs kept the hot anions from pairing. So fast a quench leaves more disorder than a real glass has, and the composition may really crystallise or unmix.", "caution": "Some of these results are doubtful; see the notes after them.", "cell": "Number 4 of 6. One cell's values scatter about the glass's.", "atoms_in_the_cell": {"Al": 3, "B": 7, "N": 13, "O": 51, "Si": 24, "Y": 5}, "structure": {"method": "A learned potential's quench, last relaxed in r²SCAN+rVV10 by our DFT code.", "cubic_cell_side_angstrom": 11.098, "positions_angstrom": {"Al": [[7.96, 9.53, 2.29], [0.64, 0.12, 4.29], [3.41, 9.14, 9.44]], "B": [[0.84, 4.1, 2.69], [8.42, 10.28, 6.43], [9.79, 3.24, 1.35], [7.05, 6.09, 6.72], [6.74, 2.95, 4.24], [4.18, 9.17, 5.3], [3.72, 0.64, 9.56]], "N": [[7.47, 6.59, 5.41], [9.39, 8.71, 1.59], [0.82, 8.21, 0.97], [2.1, 4.31, 2.03], [5.55, 8.85, 5.41], [4.68, 8.86, 10.77], [4.87, 3.8, 8.59], [1.25, 5.58, 10.66], [10.38, 1.43, 4.27], [7.45, 10.88, 7.24], [0.89, 3.96, 4.1], [4.79, 6.31, 9.73], [3.08, 10.84, 8.87]], "O": [[7.66, 2.35, 3.44], [10.1, 5.96, 6.29], [6.92, 1.91, 8.94], [8.81, 4.25, 5.05], [3.17, 8.24, 5.15], [7.17, 8.24, 3.34], [10.97, 8.37, 6.65], [8.46, 10.98, 3.12], [3.88, 4.25, 0.02], [6.86, 2.74, 5.64], [10.93, 10.65, 11.0], [3.34, 3.4, 6.24], [6.83, 9.96, 1.02], [4.8, 1.32, 7.41], [10.94, 1.58, 8.95], [9.71, 10.74, 6.5], [3.93, 6.1, 3.73], [0.48, 2.56, 6.56], [2.24, 4.36, 8.45], [8.91, 0.13, 9.56], [6.31, 10.6, 9.53], [9.01, 7.31, 8.18], [1.06, 10.62, 5.95], [7.41, 4.84, 7.17], [9.06, 2.75, 7.28], [0.17, 10.2, 8.48], [6.54, 4.37, 10.7], [5.57, 6.67, 1.24], [1.38, 7.28, 3.46], [3.95, 5.87, 7.15], [0.88, 10.03, 3.06], [7.33, 8.32, 10.04], [10.08, 8.3, 10.18], [3.15, 8.58, 2.58], [3.82, 10.47, 5.71], [6.32, 6.9, 7.53], [1.81, 1.53, 4.58], [3.07, 6.69, 0.66], [10.72, 4.14, 1.89], [2.07, 8.12, 9.69], [5.74, 3.8, 3.78], [9.59, 1.99, 1.8], [0.51, 6.48, 8.31], [7.91, 5.39, 1.77], [8.67, 6.11, 10.55], [9.6, 6.51, 3.76], [8.24, 9.19, 5.6], [10.8, 4.08, 8.73], [4.27, 8.39, 8.07], [4.47, 1.6, 9.99], [9.05, 3.67, 0.26]], "Si": [[8.7, 7.55, 9.76], [0.92, 5.1, 9.03], [10.53, 0.1, 9.51], [7.53, 0.38, 8.78], [9.0, 1.38, 3.23], [6.3, 9.44, 10.73], [8.05, 3.58, 6.33], [2.55, 4.97, 0.6], [10.43, 7.06, 7.39], [11.04, 9.95, 6.9], [10.58, 2.73, 7.86], [1.49, 8.66, 2.5], [3.59, 4.33, 7.53], [7.94, 4.85, 0.24], [0.43, 2.55, 4.84], [3.01, 7.42, 3.78], [4.81, 6.87, 8.11], [1.66, 7.26, 10.93], [5.36, 2.19, 8.63], [10.49, 9.15, 0.45], [7.05, 8.3, 4.98], [5.07, 4.67, 10.06], [9.06, 5.87, 5.07], [4.64, 7.24, 0.1]], "Y": [[2.72, 1.02, 6.56], [6.28, 6.01, 3.09], [9.94, 6.56, 1.78], [3.27, 3.99, 4.02], [5.38, 10.2, 7.26]]}}, "density": {"method": "The volume that VASP's r²SCAN+rVV10 gave after the learned potential's quench.", "known_error": "It was 4% from the measured density (root mean square) in 45 oxide glasses and dense films.", "g_per_cm3": 2.76}, "thermal_conductivity": {"method": "Calculated by the harmonic theory of Allen and Feldman, in r²SCAN+rVV10 without spin, by our plane-wave PAW DFT code. That relaxed the cell's atoms again at its volume, to 0.003 eV/Å, and found its force constants by perturbation theory, at 500 eV and Γ. They were interpolated to 4×4×4 wavevectors, with the long-ranged forces of the Born charges. A mode's diffusivity sums its couplings to the others by the heat flux, and we gave that sum's delta function a Gaussian's standard deviation of 1.5 meV, which is four spacings of the lower half of the modes. The modes have Bose–Einstein statistics, and the structure is frozen at every temperature. Anharmonicity, the long free paths of sound waves, any electrons' heat and a film's interfaces are left out.", "known_error": "It usually reads low, and it failed its check on films. For about 55 bulk oxide glasses at room temperature, it gave a median 0.8 of the measured value, and 0.65 to 1.1 for eight in ten. About a quarter of those were measured as diffusivities, which we multiplied by our own heat capacities. For 19 oxide and nitride films the median was 0.8 too, but that range was 0.5 to 1.6, and it predicted the changes between one laboratory's films no better than assuming none. In–Zn and In–Ga–Zn oxides read 0.45 to 0.75, and no oxide of Hf or Zr could be checked. Other temperatures are nearly unchecked, and the cold values can be much lower still, as Si₃N₄'s was at 100 K.", "at_300_k_w_per_m_k": 0.759, "along_x_y_and_z_at_300_k_w_per_m_k": [0.767, 0.806, 0.703], "by_temperature_w_per_m_k": {"100 K": 0.364, "150 K": 0.515, "200 K": 0.622, "250 K": 0.7, "300 K": 0.759, "400 K": 0.839, "500 K": 0.889, "600 K": 0.922}}, "dielectric_response": {"method": "Perturbation theory in r²SCAN+rVV10 by our DFT code, on a shifted 2×2×2 mesh, with the ions' part from the harmonic modes at Γ. One soft mode can dominate that part in a cell.", "known_error": "These weren't themselves checked against measurements. In 356 oxide cells both constants were a median 2% above those of a method in VASP, whose static constant erred by about 25% against measured oxides. That one was 1.6 to 1.8 times too high for five of nine films with much La or Zr, and only 0.4 to 0.6 of the four highest measured constants, those of Nb₂O₅, SrTa₂O₆, LaLuO₃ and a bismuth borate.", "electronic_dielectric_constant": 2.7, "static_dielectric_constant": 5.9, "mean_born_charges_e": {"Al": 2.7, "B": 2.08, "N": -2.08, "O": -1.76, "Si": 3.19, "Y": 3.5}}, "notes_on_the_results": {"caution": ["In this cell, as last relaxed in r²SCAN+rVV10 by our DFT code, boron has only two neighbours within 2 Å at 1 of 7 sites. The learned potential's fast quench often leaves such atoms, which a real glass needn't have. In r²SCAN+rVV10, cells with them typically have a harmonic mode at 1,800 to 2,100 cm⁻¹, which cells without them lack."]}, "run_times": ["r²SCAN+rVV10 relaxation, perturbation theory with a field and Allen–Feldman sums in our DFT code (103 atoms): 423 s on 16 vCPUs (AMD EPYC)."]}